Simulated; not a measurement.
{"formula": "YMnRuSi2", "space_group": "I-4m2", "property": "relaxed structure and formation energy", "method": {"name": "r²SCAN", "program": "dft", "known_error": "On magnetic metals in our tests, it missed measured formation enthalpies by 0.08 eV per atom and volumes by 2% on average. Its competing phases and elements may have used one too. Put on one zero, their energies agreed within 0.13 meV per atom in nine of ten, but about one magnetic run in fifty ended in another state."}, "notes": ["A learned potential took the relaxation's first steps, and DFT finished it. No distortion of lower symmetry was looked for, except any that an order of spins or orbitals brings, so the crystal may be unstable against one.", "The hull is built from a list of measured and predicted phases of these elements, in the same method. Most of those were relaxed by a learned potential and then loosely by DFT, which in a few left the potential's cell as it was.", "In our tests the cohesive energies of 22 transition metals missed by 0.4 eV per atom on average, and a compound carries its elements' errors in proportion.", "The states at the Fermi level are averaged over about 0.1 eV.", "Our list of phases has no other structure of this formula, so none was compared.", "r²SCAN can give a metal moments that are too large, or that the real one lacks, and can choose the wrong order."], "structure": {"cell": {"a": 3.979, "c": 10.292}, "sites": [["Y", "2a", 0, 0, 0], ["Mn", "2c", 0, 0.5, 0.25], ["Ru", "2d", 0, 0.5, 0.75], ["Si", "4e", 0, 0, 0.3806]], "relaxed_in": "r²SCAN", "before_relaxation": {"source": "a calculated one from the Open Quantum Materials Database", "space_group": "I-4m2", "cell": {"a": 3.997, "c": 10.205}, "sites": [["Y", "2a", 0, 0, 0], ["Mn", "2c", 0, 0.5, 0.25], ["Ru", "2d", 0, 0.5, 0.75], ["Si", "4e", 0, 0, 0.3799]]}}, "values": {"formation_energy_eV_per_atom": -0.839, "energy_above_hull_meV_per_atom": 0, "cohesive_energy_eV_per_atom": 5.44, "band_gap_eV": 0.0, "states_at_fermi_level_per_eV_per_atom": 0.26, "unenhanced_sommerfeld_coefficient_mJ_per_K2_per_mol_of_atoms": 0.61, "density_g_per_cm3": 6.14, "volume_Å3_per_atom": 16.3, "magnetic_order": "ferromagnetic", "kind_of_order_is_decided_in_this_method": true, "net_moment_μB_per_formula_unit": 2.78, "dimensions_of_bonding": 3, "is_polar": false, "nearest_neighbours_Å": {"Mn–Si": 2.4, "Ru–Si": 2.4, "Y–Si": 3.07}, "neighbours": {"Y": "8 Si at 3.07 Å, 4 Mn at 3.25 Å and 4 Ru at 3.25 Å", "Mn": "4 Si at 2.40 Å, 4 Ru at 2.81 Å and 4 Y at 3.25 Å", "Ru": "4 Si at 2.40 Å, 4 Mn at 2.81 Å and 4 Y at 3.25 Å", "Si": "2 Mn at 2.40 Å, 2 Ru at 2.40 Å, 1 Si at 2.46 Å and 4 Y at 3.07 Å"}, "shortest_distances_of_other_pairs_Å": {"Y–Y": 3.98, "Mn–Mn": 3.98, "Ru–Ru": 3.98}, "lowest_mixture_of_other_formulas": [{"formula": "Y2Mn3RuSi4", "space_group": "P-4m2", "share_of_atoms": 0.667, "formation_energy_eV_per_atom": -0.74, "structure_is_by_analogy": true}, {"formula": "YRu2Si2", "space_group": "I4/mmm", "share_of_atoms": 0.333, "formation_energy_eV_per_atom": -0.97, "structure_is_from": "the Materials Project"}], "energy_above_that_mixture_meV_per_atom": -22}, "notes_on_the_results": {"notes": ["The formation energy is relative to hcp Y (ferromagnetic in r²SCAN, unlike the real metal; the moments lower it by about 40 meV per atom), antiferromagnetic δ-Mn (lower in r²SCAN than its usual form), hcp Ru and diamond Si.", "The relaxed crystal is itself among the listed phases, one from OQMD."]}, "run_times": {"relaxation_and_ground_state": ["The learned potential PET-OMat, first guess at the structure, which DFT may not use (5 atoms): 11 s on 4 vCPUs (AMD EPYC).", "r²SCAN single point, 6 runs: from 9 s (5 atoms, 128 k-points, spin-polarised) to 32 s (10 atoms, 288 k-points, spin-polarised, light settings) on 4 vCPUs (AMD EPYC), summing to 1.8 min.", "r²SCAN single point, 4 runs (spin-polarised): from 12 s (10 atoms, 288 k-points, light settings) to 39 s (20 atoms, 324 k-points) on 16 vCPUs (AMD EPYC), summing to 87 s.", "r²SCAN relaxation (5 atoms, 512 k-points, spin-polarised, 5 steps): 25 s on 4 vCPUs (AMD EPYC).", "r²SCAN relaxation, 2 runs (spin-polarised): 19 s (10 atoms, 256 k-points, 5 steps) and 36 s (20 atoms, 128 k-points, 4 steps) on 16 vCPUs (AMD EPYC).", "r²SCAN single point with band energies (5 atoms, 1,125 k-points, bands at 284 k-points, spin-polarised): 14 s on 16 vCPUs (AMD EPYC).", "Together these used 51 vCPU-minutes."]}}